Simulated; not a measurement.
{"formula": "LaEuAu2", "space_group": "P2_1/m", "property": "Mössbauer parameters", "of": {"nucleus": "197Au"}, "method": {"name": "r²SCAN", "program": "dft", "known_error": "Those of linear gold(I) were 11 to 38% too small, and those of square-planar gold(III) up to 1.9 mm/s off, most of all where the measured one is near zero. These runs use the DFT code's usual PAW data, as the ground state did."}, "notes": ["The hyperfine field rests on the calculated magnetic order, leaves out its orbital and dipolar parts, which can be as large, and isn't given as a value. It has hardly been tested at this nucleus, and may be several times off.", "Spin–orbit coupling is left out, which can move the gradients at and beside Eu and Au. In our tests it moved some heavy elements' by next to nothing, and Bi's in Bi₂Se₃ by over half.", "The gradients are those of the magnetic state, whose order, uneven filling of the orbitals or slight distortion can give a site a gradient or an asymmetry that the structure's symmetry forbids.", "Where the asymmetry is near 1, the signs and Vzz's axis say little.", "The line was fitted to shifts from −1.47 to +2.45 mm/s, so one outside that range may be further off.", "The remaining notes are on the crystal's structure and ground state.", "r²SCAN puts Eu's filled 4f levels too high, which narrows the gap of a compound of divalent Eu or closes it, and its volume can be 5% too small.", "r²SCAN can choose the wrong magnetic order in a metal."], "caution": "The crystal's structure or ground state is in some doubt; see the notes after the results.", "values": {"sites": {"Au1": {"isomer_shift_mm_per_s": null, "quadrupole_splitting_mm_per_s": 1.62, "Vzz_1e21_V_per_m2": 14.0, "asymmetry": 0.76, "Vzz_axis": "at 88° to its shortest bond (to Au)", "contact_hyperfine_field_T": null}, "Au2": {"isomer_shift_mm_per_s": null, "quadrupole_splitting_mm_per_s": 1.75, "Vzz_1e21_V_per_m2": 14.4, "asymmetry": 0.99, "contact_hyperfine_field_T": null}}}, "structure": {"cell": {"a": 5.922, "b": 4.822, "c": 7.665, "beta": 91.46}, "sites": [["La", "2e", 0.1454, 0.25, 0.314], ["Eu", "2e", 0.3562, 0.25, 0.8144], ["Au", "2e", 0.654, 0.25, 0.4637], ["Au", "2e", 0.8553, 0.25, 0.9581]], "relaxed_in": "r²SCAN", "starting_structure": "a calculated one from the Open Quantum Materials Database"}, "ground_state": {"method": "r²SCAN", "program": "dft", "energy_above_hull_meV_per_atom": 3, "magnetic_order": "antiferromagnetic", "kind_of_order_is_decided_in_this_method": false}, "notes_on_the_results": {"notes": ["The parameters are for atoms at rest. Velocities are for the γ ray of 77.3 keV. The splitting has the sign of eQVzz, for the ground level's tabulated quadrupole moment Q of +547 mb (Stone, IAEA, INDC(NDS)-0833, 2021). A site's number counts its element's sites in the structure's order.", "At Au1 the isomer shift comes out as +7.00 mm/s.", "At Au1 the calculation gives a contact hyperfine field of size 14.8 T.", "At Au2 the isomer shift comes out as +7.04 mm/s.", "At Au2 the asymmetry is so near 1 that the quadrupole splitting and Vzz have no sign.", "At Au2 the calculation gives a contact hyperfine field of size 65.4 T.", "By Löwdin's projections in the DFT code, Au1's d orbitals hold 9.59 electrons, and dxy + dx²−y² − (dxz + dyz)/2 − dz² is −0.02, with z along the axis of Vzz; Au2's d orbitals hold 9.61 electrons, and dxy + dx²−y² − (dxz + dyz)/2 − dz² is 0.00, with z along the axis of Vzz. These counts move charge from anions to cations, so they compare only between sites with like neighbours, and to about 0.03 electron. A positive imbalance makes Vzz more positive, but uneven p orbitals, which aren't counted, often outweigh it.", "The isomer shift is against a source in Pt, from the density at the nucleus by a straight line that is fitted to the measured shifts of 12 sites. It misses those by nearly a fifth of their range, so the shift isn't given as a value.", "The remaining notes are on the crystal's structure and ground state.", "Learned potentials relaxed some other structures of this formula and put them higher, and DFT didn't calculate them, so one may still be lower.", "The magnetic order is undecided, since the lowest states are too close to rank with confidence."]}, "run_times": {"this_property": ["r²SCAN single point with electric field gradients (16 atoms, 432 k-points, spin-polarised): 5.0 min on 16 vCPUs (Intel Xeon).", "r²SCAN single point with electric field gradients on a coarser k-mesh as a check (16 atoms, 200 k-points, spin-polarised): 2.9 min on 16 vCPUs (Intel Xeon).", "r²SCAN single point (16 atoms, 200 k-points, spin-polarised): 91 s on 16 vCPUs (Intel Xeon).", "Together these used 2.5 vCPU-hours."]}}